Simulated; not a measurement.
{"property": "binding of a point defect to a dislocation", "host": "Si", "host_structure": "diamond-cubic", "dislocation": "Frank partial of interstitial type", "burgers_vector": "1/3⟨111⟩, 3.14 Å long", "line": "⟨110⟩", "fault_plane": "{111}", "form": "5/7 ring, with every atom fourfold (rings as seen along the line)", "defect": "interstitial Ca", "series": ["Interstitials at the Frank partial of interstitial type in Si, by defect", "Interstitial Ca at the dislocations of Si, by dislocation", "Interstitial Ca at the Frank partial of interstitial type in diamond-cubic elements, by host"], "definition": "The defect's energy in the perfect crystal less that at its best place found at the core, each over the same cell without it, so that a positive value means attraction. The defect is defined by the atoms added and removed, and may take any shape. The main value has the Fermi level at the middle of each method's own gap, and on each side the charge that HSE06 makes stable there, among those found. The cores' own bands keep their filling.", "cell": "A periodic cell of 624 atoms, 15.4 Å long along the line, has two straight dislocations of opposite sign, joined by a ribbon of extrinsic stacking fault. Each lies 19 Å from the nearest other, and the cell was strained to cancel its mean stress, except along the line. One dislocation takes the defect.", "method": "Plane-wave PAW DFT in our DFT code, at 0 K, with no vibrations or spin–orbit coupling. Every run has a cutoff of 330 eV (the middle of its fade, and below the program's default for many elements) and Gaussian smearing of 0.01 eV. r²SCAN relaxed the structures, at its own lattice. The values in HSE06 and a dielectric-dependent r²SCAN hybrid (8.5% exact exchange, which is 1/ε∞ in r²SCAN) are single points on those. Each supercell's energy follows our DFT code's search for lower electronic states, magnetic ones included. The reference is a perfect supercell of 576 atoms with the same length along the line. Forces are under 0.02 eV/Å, at the k-point (¼, ¼, ¼). Charged cells have Kumagai and Oba's correction, with r²SCAN's static permittivity (a mean of 11.7), and the two cells are aligned by the potential at the atoms farthest from the cores. A charge counts only where our own test finds its carriers bound to the defect, and not spread through the cell or along a core. A carrier that only a hybrid's own relaxation would trap is missed.", "search": "At the core the learned potential PET-MAD made 96 relaxations, from unlike hollows and other places and from random leaps. At each charge of the main search another learned potential relaxed 76 starts. In 176 more in all, the interstitial had changed places with a near atom. DFT relaxed 18 structures: the lowest of those, and at other charges its own lowest. The perfect crystal was searched likewise, with 7 in DFT.", "known_errors": "This kind of calculation missed its small check against measurements. In Si, r²SCAN binds neutral O 44% and neutral B 90% more strongly than measured, and neutral Au 53% more weakly, though measurements average over sites. A weaker check of sites, mostly against images of nitride alloys, passed with 9 of 10: in eight cases in GaN, AlN and diamond (four from one experiment) r²SCAN puts the solute on the observed side of the core, as its size alone would, and in GaN it picks the dislocation that gathers more Al, but not the one that gathers more Mg. Binding energies in other hosts, and the charge levels, are unchecked. In 15 repeats, a cell with 1.8 times the atoms changed r²SCAN's binding by 0.025 eV (3%) on average, and by up to 0.08 eV (20%) for a charged dopant in GaAs. In 5, a longer line changed it by 0.016 eV (1%) on average. In 29 random cases, two searches from different seeds, one twice as wide and neither with exchanges of atoms, gave main values within 0.05 eV in 25. For a vacancy and an interstitial in SiC they differed by 0.6 and 0.7 eV (19 and 66%). In 6 cases the energy at some charge differed by over 0.1 eV, so the other charges and the levels are less sure. On 67 bindings in 14 semiconductors, r²SCAN in VASP differed by 0.024 eV (2%) on average, and at most by 0.18 eV (43%), for Cu in InP. That leaves out five in which VASP ended in another spin state, and those in which it gave no value. In 58 tests of r²SCAN, PBEsol and RPBE on small cells, these settings gave forces within 0.5% of those at 600 eV with the default cores.", "charge": {"at_the_core": 2, "in_the_perfect_crystal": 2}, "binding_energy_eV": {"r²SCAN": 1.95, "HSE06": 1.89, "dielectric-dependent r²SCAN hybrid": 1.94}, "agreement": "All find attraction. They span 0.06 eV, or 3% of their mean size.", "by_charge": {"+2": {"r²SCAN at the core": "12 Si at 2.86–3.54 Å, 0.0 μB", "r²SCAN in the perfect crystal": "10 Si at 2.58–2.84 Å, 0.0 μB", "binding_eV": {"r²SCAN": 1.95, "HSE06": 1.89}}, "+1": {"r²SCAN at the core": "12 Si at 2.88–3.53 Å, 1.0 μB", "r²SCAN in the perfect crystal": "10 Si at 2.57–2.84 Å, 1.0 μB", "binding_eV": {"r²SCAN": 2.23, "HSE06": 2.23}}, "0": {"r²SCAN at the core": "12 Si at 2.88–3.54 Å, 0.0 μB, but not stable while the clean core is neutral, so the core itself may hold these carriers", "r²SCAN in the perfect crystal": "8 Si at 2.75–3.09 Å, 0.0 μB, and metastable, as freeing carriers to a band gains 0.30 eV"}, "−1": {"r²SCAN at the core": "leaves electrons in a band", "r²SCAN in the perfect crystal": "not calculated"}, "−2": {"r²SCAN at the core": "leaves electrons in a band", "r²SCAN in the perfect crystal": "not calculated"}}, "charge_levels": {"about": "Transitions between the charges that count, in eV above the perfect crystal's valence edge, so with no shallow, hydrogen-like ones. HSE06 has only the charges that r²SCAN makes stable in or near its gap, at the core or in the crystal. The core's are given only within the window in which the clean core stays neutral, as judged by the clean array's bands and by opening a bond to trap two carriers.", "r²SCAN": {"crystal's_gap": 0.77, "in_the_perfect_crystal": {"+2/+1": 0.57}, "window": [0.16, 0.42], "at_the_core": {"+2/+1": 0.29}, "binding_eV_with_the_Fermi_level_at_the_window's_ends": [1.95, 2.08]}, "HSE06": {"crystal's_gap": 1.15, "in_the_perfect_crystal": {"+2/+1": 0.92}, "window": [0.19, 0.8], "at_the_core": {"+2/+1": 0.58}, "binding_eV_with_the_Fermi_level_at_the_window's_ends": [1.89, 2.11]}}, "by_place": {"about": "r²SCAN's binding at each unlike place that it relaxed, with the charge +2 there and in the perfect crystal. It leaves out 1 where the defect didn't hold that charge or the other dislocation changed, which may be lower.", "columns": ["x from the core's middle (Å)", "y", "the clean site's volume (% over the crystal's)", "nearest atoms", "binding (eV)"], "rows": [[-1.9, 1.6, 3.8, "12 Si at 2.86–3.54 Å", 1.95], [0.3, -2.6, 1.1, "11 Si at 2.68–3.32 Å", 1.81], [1.4, 2.5, -1.9, "13 Si at 2.77–3.46 Å", 1.62], [-1.6, 1.5, 4.2, "11 Si at 2.66–3.21 Å", 1.57], [3.9, -3.5, -2.7, "12 Si at 2.64–2.98 Å", 1.24]]}, "structures_in_r²SCAN": {"about": "Of the main states. Atoms are given in Å from the guest, with z along the line, and at the core y normal to {111}. The crystal's nearest neighbours are 2.36 Å apart. An interstitial's clean site is the six nearest atoms of the clean cell. A Löwdin charge depends on its basis, and suits only a comparison of the two places.", "clean_core": {"period_ang": 3.85, "in_7.70_ang_of_line": {"rings_of_3_4_5_or_7_atoms": {"5": 4, "7": 6}, "atoms_without_their_four_usual_neighbours": {}}, "shortest_and_longest_bonds_ang": {"Si–Si": [2.26, 2.54]}, "least_and_greatest_bond_angle_deg": [86, 133]}, "at_the_core": {"ang_from_the_core's_middle": 2.5, "side": "away from the extra half-plane (stretched)", "clean_site's_Voronoi_volume_percent_over_the_crystal's": 3.8, "electron's_potential_energy_at_the_clean_site_over_the_far_atoms'_eV": -0.23, "nearest_atoms": "12 Si at 2.86–3.54 Å", "host_atoms_that_moved_over_0.3_bonds": 2, "Lowdin_charge_e": 1.75, "moment_added_to_the_cell_muB": 0.0, "charge_correction_eV": 0.25, "atoms": ["Ca 0.00 0.00 0.00", "Si -0.17 -2.84 -0.25", "Si -1.23 2.17 1.41", "Si 2.00 -2.06 0.47", "Si 1.19 2.49 0.96", "Si 2.53 -0.71 -1.39", "Si -1.33 -2.03 1.79", "Si -2.24 1.86 -0.83", "Si -1.00 0.88 -2.73", "Si 2.33 1.67 -1.04", "Si -1.14 -1.78 -2.38", "Si -1.90 0.31 2.72", "Si 2.46 -0.71 2.44", "Si 1.11 2.15 -2.96", "Si 2.32 1.62 2.79"]}, "in_the_perfect_crystal": {"nearest_atoms": "10 Si at 2.58–2.84 Å", "host_atoms_that_moved_over_0.3_bonds": 0, "Lowdin_charge_e": 1.78, "moment_added_to_the_cell_muB": 0.0, "charge_correction_eV": 0.28, "atoms": ["Ca 0.00 0.00 0.00", "Si 1.22 -0.86 2.10", "Si 1.22 -0.86 -2.10", "Si 0.00 2.58 0.00", "Si -2.43 -0.86 0.00", "Si -2.31 1.63 0.00", "Si 1.16 1.63 2.00", "Si 1.16 1.63 -2.00", "Si -1.15 -1.64 2.00", "Si -1.15 -1.64 -2.00", "Si 2.32 -1.64 0.00"]}}, "run_times": ["r²SCAN relaxation of the host alone in the dipole's cell, with a search for lower electronic states, in our DFT code (624 atoms): 403 s on 32 vCPUs (AMD EPYC).", "a search of a defect's sites and shapes, with the learned potential PET-MAD, 2 runs (576 to 624 atoms): 355 to 363 s each on 16 vCPUs (AMD EPYC).", "r²SCAN relaxation of the defect in the dipole's cell, with a search for lower electronic states, in our DFT code, 18 runs (625 atoms): 29 to 219 s each on one H100.", "relaxations with a learned potential, and not DFT, 13 runs (577 to 625 atoms): 4 to 24 s each on one shared H100.", "r²SCAN relaxation of the host after the guest has left, in the dipole's cell, with a search for lower electronic states, in our DFT code, 3 runs (624 atoms): 28 to 29 s each on one H100.", "HSE06 single point of the defect in the dipole's cell, with a search for lower electronic states, in our DFT code, 3 runs (625 atoms): 52 to 75 s each on one H100.", "HSE06 single point of the host alone in the dipole's cell, with a search for lower electronic states, in our DFT code (624 atoms): 51 s on one H200.", "r²SCAN relaxation of carriers that the clean core traps, in the dipole's cell, with a search for lower electronic states, in our DFT code, 2 runs (624 atoms): 420 to 443 s each on 32 vCPUs (AMD EPYC).", "dielectric-dependent r²SCAN hybrid single point of the defect in the dipole's cell, with a search for lower electronic states, in our DFT code (625 atoms): 70 s on one H100.", "dielectric-dependent r²SCAN hybrid single point of the host alone in the dipole's cell, with a search for lower electronic states, in our DFT code (624 atoms): 70 s on one H100.", "r²SCAN relaxation of the host alone in the perfect supercell, with a search for lower electronic states, in our DFT code (576 atoms): 321 s on 32 vCPUs (AMD EPYC).", "r²SCAN relaxation of the defect in the perfect supercell, with a search for lower electronic states, in our DFT code, 7 runs (577 atoms): 25 to 145 s each on one H100.", "HSE06 single point of the defect in the perfect supercell, with a search for lower electronic states, in our DFT code, 3 runs (577 atoms): 47 to 63 s each on one H100.", "HSE06 single point of the host alone in the perfect supercell, with a search for lower electronic states, in our DFT code (576 atoms): 47 s on one H100.", "dielectric-dependent r²SCAN hybrid single point of the defect in the perfect supercell, with a search for lower electronic states, in our DFT code (577 atoms): 62 s on one H100.", "dielectric-dependent r²SCAN hybrid single point of the host alone in the perfect supercell, with a search for lower electronic states, in our DFT code (576 atoms): 56 s on one H200."]}